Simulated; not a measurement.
{"formula": "RbDy2CuSe4", "space_group": "Cmcm", "property": "lattice thermal conductivity", "of": {"temperature_K": 300}, "method": {"name": "the phonons' Boltzmann equation with three-phonon, four-phonon and isotope scattering, and wave-like tunnelling between branches, on forces from r²SCAN+rVV10", "program": "Our DFT code, phono3py 4.13 and FourPhonon 1.3, with our own scripts for the force constants", "known_error": "In our test of r²SCAN near 300 K on 44 crystals that are bonded in three dimensions, it lay typically 13% above single crystals' measured values and 50% above polycrystals', and one in ten was off by a factor of 2."}, "notes": ["The conductivity is a mean over directions, for the perfect lattice as it is at 0 K, whether or not that survives to this temperature.", "The force constants were fitted to the forces in 86 randomly displaced supercells, with Born charges found by perturbation theory in our DFT code with r²SCAN.", "The strongest bonds set the cubic forces' share, which says little of a loosely held atom.", "The carriers' medians are weighted by the heat that each mode carries, and that of the free path needn't be the product of the other two. These medians follow whichever modes still carry the heat, so more scattering can raise them.", "Branches are counted from the lowest at each wavevector.", "The phonons' mesh has 650 wavevectors, and a listed mode's share of the heat is that of all its equivalent wavevectors together. The modes nearest Γ also stand for the longer waves that the mesh misses, so their shares, and those of the lowest frequencies, depend on the mesh.", "Tunnelling between branches is in the conductivity, and is left out of the shares of the heat and of the medians.", "The 4f levels of Dy, which scatter phonons and hold heat in a real crystal, are left out.", "An element's sites are numbered in the order in which the structure lists them.", "Wavevectors q are in the reciprocal axes of the conventional cell.", "Our tests of these vibrations against measurement had no crystal with a partly filled 4f shell in the core.", "The remaining notes are on the crystal's structure and ground state.", "Dy is calculated as trivalent, with its 4f electrons held in the core, so their moment and levels are left out. Its PAW file is pslibrary's, regenerated with an added f projector that was set by agreement with VASP.", "r²SCAN+rVV10 puts Cu's and Ag's filled d levels too high, so such a compound's gap is typically 0.6 to 1.1 eV too narrow, and can close."], "structure": {"cell": {"a": 4.098, "b": 14.102, "c": 14.247}, "sites": [["Rb", "4c", 0, 0.1102, 0.25], ["Dy", "8f", 0, 0.3657, 0.0635], ["Cu", "4c", 0, 0.837, 0.25], ["Se", "4a", 0, 0, 0], ["Se", "4c", 0, 0.4302, 0.25], ["Se", "8f", 0, 0.2632, 0.6102]], "relaxed_in": "r²SCAN+rVV10", "starting_structure": "a measured one from the Crystallography Open Database"}, "values": {"conductivity_W_per_m_K": 2.2, "conductivity_by_axis_W_per_m_K": {"a": 3.2, "b": 1.7, "c": 1.7}, "isotopically_pure_conductivity_W_per_m_K": 2.2, "conductivity_in_100_nm_grains_W_per_m_K": 1.6, "conductivity_by_axis_within_one_100_nm_grain_W_per_m_K": {"a": 2.5, "b": 1.1, "c": 1.2}, "frequency_below_which_heat_is_carried_in_100_nm_grains_cm-1": {"50%": 45, "90%": 93}, "percent_of_heat_by_the_lowest_three_branches_in_100_nm_grains": 52, "lattice_thermal_diffusivity_mm2_per_s": 1.4, "isochoric_heat_capacity_MJ_per_m3_K": 1.56, "heat_carriers": {"median_free_path_nm": 32, "median_speed_km_per_s": 1.8, "median_lifetime_ps": 16, "percent_of_heat_capacity_that_carries_half_the_heat": 1.1}, "frequency_below_which_heat_is_carried_cm-1": {"50%": 36, "90%": 79}, "percent_of_heat_by_frequency_cm-1": {"0 to 20": 21, "20 to 40": 34, "40 to 60": 24, "60 to 80": 11, "80 to 100": 4, "100 to 120": 2, "over 120": 4}, "percent_of_heat_by_branch": {"1": 23, "2": 20, "3": 18, "4": 7, "5": 8, "6": 3, "7 to 48": 21}, "modes_that_carry_the_most_heat": [{"branch": 3, "at": "q = (0, 1/5, 0)", "equivalent_wavevectors": 2, "frequency_cm-1": 16, "speed_km_per_s": 3.4, "lifetime_ps": 140, "percent_of_heat": 3.9}, {"branch": 3, "at": "q = (0, 0, 1/5)", "equivalent_wavevectors": 2, "frequency_cm-1": 18, "speed_km_per_s": 3.7, "lifetime_ps": 75, "percent_of_heat": 2.5}, {"branch": 3, "at": "q = (0, 1/5, 1/5)", "equivalent_wavevectors": 4, "frequency_cm-1": 23, "speed_km_per_s": 3.3, "lifetime_ps": 49, "percent_of_heat": 2.4}, {"branch": 1, "at": "q = (0, 1/5, 1/5)", "equivalent_wavevectors": 4, "frequency_cm-1": 13, "speed_km_per_s": 1.9, "lifetime_ps": 120, "percent_of_heat": 1.9}, {"branch": 2, "at": "q = (1/13, 0, 1/5)", "equivalent_wavevectors": 4, "frequency_cm-1": 18, "speed_km_per_s": 2.3, "lifetime_ps": 61, "percent_of_heat": 1.6}, {"branch": 2, "at": "q = (1/13, 1/5, 1/5)", "equivalent_wavevectors": 8, "frequency_cm-1": 20, "speed_km_per_s": 2.2, "lifetime_ps": 37, "percent_of_heat": 1.6}, {"branch": 2, "at": "q = (1/13, 1/5, 0)", "equivalent_wavevectors": 4, "frequency_cm-1": 16, "speed_km_per_s": 2.1, "lifetime_ps": 71, "percent_of_heat": 1.6}, {"branch": 4, "at": "q = (1/13, 1/5, 1/5)", "equivalent_wavevectors": 8, "frequency_cm-1": 35, "speed_km_per_s": 3.4, "lifetime_ps": 16, "percent_of_heat": 1.6}], "heat_capacity_weighted_anharmonic_linewidth_percent_of_frequency": 2.0, "cubic_forces_at_classical_thermal_displacements_percent_of_harmonic": 21, "four_phonon_percent_of_heat_carrying_phonons_scattering": 12, "tunnelling_percent_of_conductivity": 7}, "ground_state": {"method": "r²SCAN+rVV10", "program": "our DFT code", "energy_above_hull_meV_per_atom": 0, "magnetic_order_without_4f_moments": "none"}, "notes_on_the_results": {"notes": ["The conductivity would be 16% higher without four-phonon scattering, and 1% lower in the relaxation-time approximation.", "Our own correction for the longest sound waves, which phono3py's mesh samples poorly, gives 10% of the conductivity.", "The grains' walls are taken to scatter every phonon. The conductivity in grains includes 0.15 W/(m K) of tunnelling, which was calculated again with the walls' scattering added to the modes' widths. The values by axis within one grain include tunnelling.", "Tunnelling isn't calculated again for the mean values without four-phonon scattering and with one isotope of each element, but is held at 0.15 W/(m K).", "By the fitted force constants, the lowest optical mode at Γ is 28 cm⁻¹, with 45% of its kinetic energy on Dy, 40% on Se (21% on Se3 and 17% on Se1) and 13% on Rb; and the lowest mode of the waves that double the cell, at q = (0, 0, 1/2), is 20 cm⁻¹, moving the atoms mostly along b, with 44% of its kinetic energy on Dy and 40% on Se (20% on Se3 and 12% on Se1). Under 40 cm⁻¹ the fit can be off by tens of cm⁻¹, and can hide a weak instability. A mode can be low because its atoms are heavy, so these shares needn't show which atom is held most loosely.", "A separate calculation of its harmonic spectrum, by frozen waves, found no imaginary mode at its own wavevectors."]}, "run_times": {"this_property": ["Drawing of randomly displaced supercells: 2 s on 4 vCPUs (AMD EPYC).", "Our DFT code, r²SCAN+rVV10 single point, 90 runs: from 17 s (48 atoms, 4 k-points) to 2.2 min (80 atoms, 16 k-points) on 16 vCPUs (AMD EPYC), summing to 59 min.", "Our DFT code, r²SCAN DFPT permittivity and Born charges with their ground state (16 atoms, 80 k-points, 384-point k-mesh for the field's response in a reduced basis): 12 min on 16 vCPUs (AMD EPYC).", "phono3py and FourPhonon, phonon Boltzmann transport with three-phonon scattering and randomly sampled four-phonon processes, after a fit of force constants to given forces (16 atoms, 650 three-phonon q-points): 4.2 min on 16 vCPUs (Intel Xeon).", "Together these used 20 vCPU-hours."]}}